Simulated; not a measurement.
{"formula": "Zr2TiNi4As4", "space_group": "Pm", "property": "Bader charges", "method": {"name": "r²SCAN, with Bader's analysis of the density", "program": "our DFT code", "known_error": "In our tests on over 100 crystals, our DFT code's and VASP's mean charges of an element differed by 0.01 e in the median, and by about 0.3 e at most, in perchlorates, where our DFT code's match a calculation with all the electrons."}, "notes": ["Sites are numbered by element in the order of the structure's list, and are given only where an element's atoms differ by 0.05 e or more.", "A Bader charge is not an oxidation state: in a salt it's usually smaller, and in an alloy it also counts how the atoms share the space.", "Our own script averages the atoms' charges, and gives any maximum of the density on a bond between two like atoms of a non-metal or metalloid to those atoms.", "Electrons between the atoms, as in an electride, count as an atom's unless the density has a maximum there."], "values": {"mean_charges_e": {"Zr": 1.64, "Ti": 1.4, "Ni": -0.19, "As": -0.98}, "charges_of_unlike_sites_e": {"Ni1": -0.12, "Ni2": -0.21, "Ni3": -0.23, "Ni4": -0.2, "As1": -0.81, "As2": -0.91, "As3": -1.18, "As4": -1.01}, "mean_basin_volumes_Å3": {"Zr": 13.5, "Ti": 10.6, "Ni": 13.0, "As": 20.6}}, "structure": {"cell": {"a": 6.364, "b": 3.787, "c": 7.141, "beta": 90.43}, "sites": [["Zr", "1a", 0, 0, 0], ["Zr", "1b", 0.4652, 0.5, 0.5112], ["Ti", "1a", 0.5113, 0, 0.1359], ["Ni", "1a", 0.1291, 0, 0.3758], ["Ni", "1a", 0.5999, 0, 0.7666], ["Ni", "1b", 0.3424, 0.5, 0.8823], ["Ni", "1b", 0.8376, 0.5, 0.2639], ["As", "1a", 0.2208, 0, 0.6949], ["As", "1a", 0.7596, 0, 0.4458], ["As", "1b", 0.2252, 0.5, 0.1966], ["As", "1b", 0.7119, 0.5, 0.9349]], "relaxed_in": "r²SCAN", "starting_structure": "a calculated one from the Open Quantum Materials Database"}, "ground_state": {"method": "r²SCAN", "program": "our DFT code", "energy_above_hull_meV_per_atom": 37, "magnetic_order": "none"}, "run_times": {"this_property": ["Our DFT code, r²SCAN single point with Bader charges (11 atoms, 512 k-points): 29 s on 16 vCPUs (Intel Xeon)."]}}